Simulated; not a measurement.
{"material": "amorphous Si₀.₇Hf₀.₃O₂ on monolayer WSe₂", "family": "amorphous insulators on monolayer channels", "design": {"channel": "WSe2", "host": "Si", "guest": "Hf", "share": 0.3, "nitrogen": 0}, "what": "one periodic stack of amorphous Si₀.₇Hf₀.₃O₂ and monolayer WSe₂, with two interfaces", "formula": "Hf13W12H8O90Se24Si30", "method": "A stack is periodic, with one perfect trigonal prismatic sheet of 12 formula units between the two faces of a film of the insulator. The film was melted and quenched alone by the learned potential PET-MAD, with every mass set to 25 u, and four hydrogens on each face, which extra anions balance (two H₂O in an oxide). Restraints kept it within 21 Å, the anions apart, and each hydrogen on an anion near its face. That potential, with D3's dispersion, laid the sheet on the film and set the stack's height. Then r²SCAN+rVV10 relaxed its atoms for up to about eight steps at Γ, and r²SCAN at one other k-point lined up the sheet and the film's middle by the potentials at their atoms. The insulator's edges are medians over 6 cells of the glass alone, which PET-MAD quenched and r²SCAN relaxed. They are from PBE0 with 1/ε∞ of exact exchange, in one snapshot of PET-MAD's zero-point and 300 K vibrations. The sheet is cut from the 2H crystal, as r²SCAN+rVV10 relaxes that. Its edges are the free sheet's in HSE06, each moved as spin–orbit coupling moves r²SCAN's. The code is our DFT code, but for the crystal, the spin–orbit shifts and the glass's ε∞, which are VASP's.", "check_against_measurements": {"summary": "This method failed its check, against 20 barriers for holes by photoemission on MoS₂ and WS₂ of one or more layers. A change of insulator was 1.31 eV off (root mean square), where 0.5 was allowed and predicting no change gives 1.28. The values were 1.0 eV off, and the worst, one each of TiO₂ and ZnO, 2.5 eV. Three changes of channel on silica were 0.95 eV off, against 0.57. Six conduction edges by internal photoemission were from 0.4 eV too low to 1.4 eV too high. These figures are from before hydrogen was tethered to the anions in the melt. The channel's gap, which the barrier for electrons subtracts, is unchecked, as are the density, the permittivity and the bonds.", "properties": {}}, "caveats": ["The barriers rest on the dipoles of the film's faces, which the potential and the assumed amount of hydrogen set, and the standard errors leave that out. The potential feels no long-range field, and nothing keeps a film unpolarised. So a stack's barriers are for the film's middle, between faces whose own can differ by 2 eV. An insulator that is grown on a sheet may meet it quite differently, and its screening of the sheet's gap isn't included.", "A stack has a gap if r²SCAN gives it over 0.3 eV at its one k-point. The others are averaged in, and the mean is unsound if they are the majority.", "By our own rule, a cell is partly crystallised if its cations' strongest Bragg peak is over half a perfect crystal's. Glassy ones have 0.15 to 0.4 of it, and some lie between.", "The hybrid's gaps of these glasses can miss those of real films by about 2 eV either way. Silica's is 9.9 eV against a measured 8.9 (Afanas'ev and Stesmans, 2000).", "The quick quench leaves defects in some films, such as molecules of water, or silicon with under four anions."], "against_photoemission": "This very pair wasn't compared. In the check's SiO₂ on multilayer WSe₂, the insulator's conduction edge over the channel's valence edge is 0.41 eV below one group's measured value. This design may miss by another amount.", "this_stack": {"electron_barrier_ev": 1.6, "hole_barrier_ev": 5.082, "r2scan_gap_at_one_k_point_ev": 2.301}, "mean_of_all_stacks": {"electron_barrier_ev": 1.979, "hole_barrier_ev": 4.705, "percent_with_a_gap": 100.0}, "partly_crystallised": false, "strongest_bragg_peak_of_the_cations": 0.229, "closest_pair_across_without_hydrogen": {"atoms": "Se–O", "angstrom": 3.05}, "hydrogens_on_no_anion": 0, "oxygens_with_two_or_more_hydrogens": 0, "silicons_with_under_four_anions": 0, "quench_ps": 13.8, "structure_from_learned_potential": {"lattice_angstrom": [[11.424, 0.0, 0.0], [-5.712, 9.894, 0.0], [0.0, 0.0, 27.664]], "sites_fractional": [["W", 0.1557, 0.6509, 0.0489], ["Se", 0.824, 0.3192, 0.9895], ["Se", 0.8234, 0.3188, 0.1097], ["W", 0.3226, 0.9857, 0.0484], ["Se", 0.9894, 0.6517, 0.9891], ["Se", 0.991, 0.6526, 0.1096], ["W", 0.1571, 0.1518, 0.0494], ["Se", 0.8236, 0.8179, 0.9899], ["Se", 0.8237, 0.8189, 0.1096], ["W", 0.3232, 0.4854, 0.0493], ["Se", 0.9908, 0.1528, 0.9897], ["Se", 0.9906, 0.1525, 0.1096], ["W", 0.4908, 0.8183, 0.0491], ["Se", 0.1566, 0.4848, 0.989], ["Se", 0.1572, 0.486, 0.1095], ["W", 0.4903, 0.3187, 0.0495], ["Se", 0.1559, 0.9854, 0.9887], ["Se", 0.1578, 0.9857, 0.1094], ["W", 0.6565, 0.652, 0.0495], ["Se", 0.3243, 0.3186, 0.9895], ["Se", 0.3236, 0.3187, 0.1094], ["W", 0.8236, 0.9856, 0.0497], ["Se", 0.4904, 0.6515, 0.989], ["Se", 0.4898, 0.6518, 0.1095], ["W", 0.6569, 0.1523, 0.0496], ["Se", 0.3234, 0.8179, 0.9889], ["Se", 0.3236, 0.8191, 0.1077], ["W", 0.8241, 0.4857, 0.0496], ["Se", 0.4912, 0.153, 0.989], ["Se", 0.4884, 0.1506, 0.1089], ["W", 0.991, 0.819, 0.0495], ["Se", 0.6576, 0.4856, 0.9897], ["Se", 0.6568, 0.4861, 0.1092], ["W", 0.9905, 0.3195, 0.0496], ["Se", 0.657, 0.986, 0.9899], ["Se", 0.6564, 0.9852, 0.1096], ["Si", 0.895, 0.6006, 0.7201], ["O", 0.1237, 0.5663, 0.2512], ["Si", 0.9612, 0.1052, 0.6753], ["Hf", 0.3364, 0.318, 0.842], ["O", 0.7802, 0.4551, 0.8776], ["O", 0.5612, 0.7993, 0.6759], ["O", 0.348, 0.4201, 0.4163], ["O", 0.8349, 0.0957, 0.3809], ["O", 0.303, 0.2268, 0.5866], ["Hf", 0.0502, 0.3888, 0.2885], ["O", 0.8652, 0.9969, 0.8059], ["O", 0.0222, 0.2414, 0.5282], ["O", 0.3053, 0.2203, 0.2804], ["O", 0.8889, 0.9767, 0.7135], ["O", 0.3629, 0.453, 0.3193], ["O", 0.757, 0.608, 0.7206], ["O", 0.5822, 0.535, 0.3708], ["Hf", 0.3509, 0.968, 0.6236], ["O", 0.5165, 0.4859, 0.8221], ["O", 0.9585, 0.6133, 0.7739], ["O", 0.582, 0.9537, 0.3265], ["O", 0.7934, 0.9666, 0.8982], ["O", 0.0787, 0.0953, 0.645], ["O", 0.3862, 0.9937, 0.3551], ["Hf", 0.4272, 0.2237, 0.5392], ["O", 0.4339, 0.4388, 0.2276], ["O", 0.5266, 0.9837, 0.6048], ["Si", 0.5989, 0.0785, 0.4499], ["Si", 0.0348, 0.2062, 0.4733], ["O", 0.9122, 0.0538, 0.4645], ["O", 0.5551, 0.324, 0.7093], ["Si", 0.7825, 0.9493, 0.7562], ["O", 0.0347, 0.2495, 0.7052], ["O", 0.6534, 0.9717, 0.4501], ["O", 0.5919, 0.1853, 0.3058], ["O", 0.1536, 0.5022, 0.5393], ["O", 0.877, 0.46, 0.6975], ["O", 0.9075, 0.962, 0.3226], ["O", 0.1774, 0.3527, 0.2533], ["Si", 0.3535, 0.8717, 0.7257], ["O", 0.253, 0.1279, 0.8596], ["Si", 0.8377, 0.0675, 0.8524], ["Si", 0.2608, 0.7071, 0.2538], ["Hf", 0.5016, 0.7616, 0.3116], ["Si", 0.913, 0.5645, 0.4621], ["O", 0.6157, 0.1382, 0.3962], ["O", 0.5918, 0.3148, 0.2048], ["O", 0.1634, 0.9238, 0.3114], ["Si", 0.741, 0.3331, 0.521], ["O", 0.6167, 0.3051, 0.5571], ["Si", 0.6943, 0.1455, 0.7865], ["Si", 0.1712, 0.6151, 0.5007], ["O", 0.8775, 0.3589, 0.5472], ["Hf", 0.2391, 0.3844, 0.7305], ["Si", 0.6542, 0.4774, 0.855], ["O", 0.6537, 0.7964, 0.7606], ["O", 0.4372, 0.6601, 0.3722], ["O", 0.8812, 0.4, 0.2539], ["Si", 0.2433, 0.1882, 0.6412], ["Si", 0.7905, 0.9919, 0.4261], ["O", 0.3088, 0.1798, 0.3907], ["Si", 0.8847, 0.8567, 0.3665], ["O", 0.9724, 0.2079, 0.8639], ["O", 0.3538, 0.2727, 0.7685], ["O", 0.1789, 0.9077, 0.471], ["O", 0.4242, 0.2835, 0.4747], ["O", 0.0878, 0.1965, 0.3438], ["Si", 0.0205, 0.362, 0.558], ["Si", 0.4308, 0.5158, 0.3716], ["O", 0.8292, 0.0877, 0.646], ["O", 0.348, 0.0197, 0.5459], ["O", 0.2609, 0.8236, 0.2205], ["Si", 0.5129, 0.7273, 0.7289], ["O", 0.5541, 0.1424, 0.7809], ["Hf", 0.0175, 0.4225, 0.6735], ["O", 0.2829, 0.7647, 0.3105], ["O", 0.7103, 0.0451, 0.7434], ["O", 0.5157, 0.3425, 0.8826], ["O", 0.9388, 0.4818, 0.4198], ["Si", 0.9257, 0.1133, 0.3337], ["O", 0.0556, 0.4621, 0.8474], ["Hf", 0.4196, 0.1535, 0.7378], ["O", 0.7713, 0.4649, 0.4882], ["Si", 0.6848, 0.6114, 0.3258], ["O", 0.0263, 0.3121, 0.437], ["O", 0.2925, 0.9448, 0.7565], ["O", 0.6907, 0.5008, 0.2918], ["O", 0.9326, 0.7061, 0.4408], ["Hf", 0.8897, 0.4624, 0.8206], ["O", 0.2306, 0.3769, 0.8857], ["O", 0.0041, 0.7256, 0.6855], ["Si", 0.2441, 0.864, 0.3399], ["O", 0.7734, 0.852, 0.4043], ["O", 0.317, 0.1019, 0.6627], ["O", 0.7057, 0.0794, 0.8378], ["Si", 0.5475, 0.0675, 0.3452], ["O", 0.8263, 0.2919, 0.784], ["O", 0.1738, 0.2048, 0.4653], ["Si", 0.3139, 0.2721, 0.4354], ["O", 0.8379, 0.7093, 0.3458], ["Si", 0.1055, 0.3542, 0.8511], ["O", 0.441, 0.9983, 0.4646], ["O", 0.2945, 0.32, 0.6735], ["O", 0.0344, 0.927, 0.3941], ["O", 0.0936, 0.4567, 0.3556], ["O", 0.1796, 0.3402, 0.8007], ["Hf", 0.5826, 0.4763, 0.7492], ["Hf", 0.1959, 0.1048, 0.3338], ["Hf", 0.6333, 0.9895, 0.6601], ["O", 0.6364, 0.7063, 0.2989], ["O", 0.0312, 0.6177, 0.5023], ["O", 0.3969, 0.6956, 0.2498], ["Si", 0.31, 0.9165, 0.4981], ["O", 0.6946, 0.4476, 0.7995], ["O", 0.1618, 0.8378, 0.6049], ["O", 0.6841, 0.1998, 0.487], ["O", 0.2889, 0.7701, 0.5128], ["Si", 0.3181, 0.3652, 0.2695], ["O", 0.4094, 0.7787, 0.7487], ["O", 0.4757, 0.0056, 0.694], ["O", 0.4501, 0.5632, 0.7321], ["O", 0.183, 0.5117, 0.7124], ["O", 0.0296, 0.3345, 0.6135], ["Si", 0.0668, 0.4565, 0.4127], ["O", 0.7071, 0.6269, 0.8803], ["O", 0.0791, 0.5824, 0.6299], ["Si", 0.1107, 0.7263, 0.6475], ["Hf", 0.6841, 0.3424, 0.2655], ["O", 0.2656, 0.8013, 0.6754], ["O", 0.8964, 0.195, 0.2932], ["O", 0.1599, 0.7872, 0.3886], ["Si", 0.079, 0.832, 0.4256], ["O", 0.1896, 0.5722, 0.446], ["H", 0.9389, 0.4896, 0.2402], ["H", 0.4544, 0.5297, 0.2204], ["H", 0.5264, 0.3453, 0.2027], ["H", 0.2839, 0.8266, 0.1867], ["H", 0.5279, 0.2787, 0.9016], ["H", 0.2324, 0.0429, 0.8456], ["H", 0.8655, 0.9717, 0.9178], ["H", 0.6542, 0.6669, 0.8706]]}, "structure_after_r2scan": {"lattice_angstrom": [[11.424, 0.0, 0.0], [-5.712, 9.894, 0.0], [0.0, 0.0, 27.664]], "sites_fractional": [["W", 0.1663, 0.6441, 0.0489], ["Se", 0.8346, 0.3122, 0.9887], ["Se", 0.8342, 0.3121, 0.1095], ["W", 0.3339, 0.9794, 0.0483], ["Se", 0.0005, 0.6449, 0.9883], ["Se", 0.001, 0.6452, 0.1097], ["W", 0.1675, 0.1451, 0.0491], ["Se", 0.8351, 0.8122, 0.9893], ["Se", 0.8346, 0.8122, 0.1093], ["W", 0.3342, 0.4789, 0.049], ["Se", 0.0012, 0.1457, 0.9887], ["Se", 0.0013, 0.1456, 0.1097], ["W", 0.502, 0.8121, 0.0489], ["Se", 0.1671, 0.4784, 0.9886], ["Se", 0.1678, 0.4787, 0.1096], ["W", 0.5016, 0.3125, 0.0493], ["Se", 0.1669, 0.9788, 0.9883], ["Se", 0.1682, 0.9788, 0.1094], ["W", 0.6673, 0.6454, 0.049], ["Se", 0.3346, 0.3119, 0.9889], ["Se", 0.3342, 0.312, 0.1094], ["W", 0.8344, 0.9796, 0.0492], ["Se", 0.5009, 0.6451, 0.9883], ["Se", 0.5009, 0.6451, 0.1095], ["W", 0.6674, 0.1454, 0.0492], ["Se", 0.3341, 0.8112, 0.9885], ["Se", 0.3344, 0.8122, 0.108], ["W", 0.8347, 0.4792, 0.0491], ["Se", 0.5018, 0.1465, 0.9884], ["Se", 0.4999, 0.1442, 0.1091], ["W", 0.0019, 0.8119, 0.0491], ["Se", 0.6685, 0.4795, 0.989], ["Se", 0.6684, 0.4802, 0.1093], ["W", 0.0013, 0.3121, 0.0492], ["Se", 0.6674, 0.9794, 0.989], ["Se", 0.6676, 0.9789, 0.1097], ["Si", 0.8893, 0.5959, 0.7192], ["O", 0.1164, 0.5771, 0.2506], ["Si", 0.9585, 0.1056, 0.6745], ["Hf", 0.3414, 0.3212, 0.8435], ["O", 0.7843, 0.4622, 0.8769], ["O", 0.5598, 0.7979, 0.6758], ["O", 0.3479, 0.4252, 0.4186], ["O", 0.8321, 0.1028, 0.3804], ["O", 0.302, 0.231, 0.5876], ["Hf", 0.0424, 0.3992, 0.2874], ["O", 0.8692, 0.9982, 0.8035], ["O", 0.0236, 0.2455, 0.528], ["O", 0.3, 0.2255, 0.2802], ["O", 0.8849, 0.974, 0.7112], ["O", 0.3632, 0.4552, 0.3214], ["O", 0.7506, 0.6019, 0.7194], ["O", 0.5821, 0.5425, 0.3729], ["Hf", 0.3488, 0.9656, 0.6252], ["O", 0.5177, 0.4903, 0.822], ["O", 0.9543, 0.6091, 0.7727], ["O", 0.5725, 0.9566, 0.3284], ["O", 0.7901, 0.95, 0.8948], ["O", 0.0766, 0.0961, 0.6442], ["O", 0.378, 0.0072, 0.35], ["Hf", 0.4252, 0.2262, 0.5408], ["O", 0.4262, 0.4451, 0.228], ["O", 0.5233, 0.9811, 0.6054], ["Si", 0.5916, 0.0829, 0.4491], ["Si", 0.0317, 0.2095, 0.4727], ["O", 0.9051, 0.059, 0.4646], ["O", 0.5547, 0.3155, 0.7097], ["Si", 0.782, 0.948, 0.7551], ["O", 0.0323, 0.2478, 0.7053], ["O", 0.6473, 0.9772, 0.4485], ["O", 0.5957, 0.1933, 0.3046], ["O", 0.1505, 0.506, 0.5391], ["O", 0.8722, 0.4559, 0.6961], ["O", 0.9022, 0.9671, 0.3224], ["O", 0.1735, 0.3631, 0.2566], ["Si", 0.3516, 0.8691, 0.7264], ["O", 0.2637, 0.1319, 0.8591], ["Si", 0.838, 0.0599, 0.852], ["Si", 0.2575, 0.7143, 0.2539], ["Hf", 0.4942, 0.7645, 0.3131], ["Si", 0.9088, 0.5685, 0.4628], ["O", 0.6045, 0.1434, 0.3957], ["O", 0.5697, 0.3119, 0.2063], ["O", 0.1492, 0.9226, 0.3114], ["Si", 0.7377, 0.336, 0.5211], ["O", 0.615, 0.307, 0.5583], ["Si", 0.6927, 0.1411, 0.7874], ["Si", 0.1673, 0.619, 0.5007], ["O", 0.8751, 0.3593, 0.5459], ["Hf", 0.2377, 0.3853, 0.7319], ["Si", 0.658, 0.4844, 0.8545], ["O", 0.6536, 0.7952, 0.7604], ["O", 0.4313, 0.6627, 0.3736], ["O", 0.872, 0.4036, 0.2509], ["Si", 0.2414, 0.188, 0.642], ["Si", 0.7855, 0.9978, 0.4253], ["O", 0.3105, 0.1863, 0.391], ["Si", 0.8815, 0.8631, 0.3663], ["O", 0.971, 0.2008, 0.8646], ["O", 0.3606, 0.2783, 0.7692], ["O", 0.1732, 0.912, 0.4726], ["O", 0.4188, 0.2835, 0.4766], ["O", 0.087, 0.1961, 0.3463], ["Si", 0.0188, 0.3644, 0.5578], ["Si", 0.4294, 0.5204, 0.3735], ["O", 0.827, 0.0909, 0.6456], ["O", 0.346, 0.0228, 0.547], ["O", 0.2689, 0.838, 0.2222], ["Si", 0.5126, 0.7258, 0.7289], ["O", 0.551, 0.1357, 0.7824], ["Hf", 0.015, 0.4203, 0.6739], ["O", 0.2765, 0.7688, 0.3112], ["O", 0.7082, 0.0431, 0.7429], ["O", 0.5217, 0.3522, 0.8836], ["O", 0.9333, 0.4842, 0.4207], ["Si", 0.9262, 0.1202, 0.3341], ["O", 0.0525, 0.455, 0.8466], ["Hf", 0.4172, 0.1505, 0.74], ["O", 0.7676, 0.4692, 0.4894], ["Si", 0.6811, 0.6169, 0.3268], ["O", 0.0244, 0.3171, 0.4369], ["O", 0.2898, 0.9417, 0.7569], ["O", 0.6836, 0.5048, 0.2925], ["O", 0.9295, 0.7099, 0.4411], ["Hf", 0.8895, 0.461, 0.8205], ["O", 0.2301, 0.3748, 0.8855], ["O", 0.9989, 0.7215, 0.6847], ["Si", 0.2368, 0.8693, 0.3391], ["O", 0.7697, 0.8578, 0.4041], ["O", 0.3134, 0.1001, 0.6627], ["O", 0.7064, 0.0736, 0.8378], ["Si", 0.5411, 0.0747, 0.344], ["O", 0.8229, 0.2889, 0.7842], ["O", 0.1681, 0.2041, 0.4638], ["Si", 0.3116, 0.2753, 0.4361], ["O", 0.8355, 0.7154, 0.3458], ["Si", 0.1029, 0.3475, 0.8515], ["O", 0.434, 0.0009, 0.4643], ["O", 0.2921, 0.3178, 0.6754], ["O", 0.0299, 0.9323, 0.3951], ["O", 0.0865, 0.4608, 0.3552], ["O", 0.1767, 0.3335, 0.8009], ["Hf", 0.5781, 0.4693, 0.7493], ["Hf", 0.197, 0.1091, 0.3341], ["Hf", 0.6311, 0.9878, 0.6605], ["O", 0.6312, 0.7121, 0.301], ["O", 0.0275, 0.6218, 0.5028], ["O", 0.389, 0.6949, 0.2519], ["Si", 0.3052, 0.9204, 0.4989], ["O", 0.6912, 0.4436, 0.7992], ["O", 0.1613, 0.8355, 0.6053], ["O", 0.6773, 0.2038, 0.4864], ["O", 0.285, 0.7739, 0.5131], ["Si", 0.3141, 0.3719, 0.2708], ["O", 0.4096, 0.7776, 0.749], ["O", 0.473, 0.0033, 0.6943], ["O", 0.4479, 0.5619, 0.732], ["O", 0.1784, 0.5099, 0.7139], ["O", 0.0268, 0.3345, 0.6132], ["Si", 0.062, 0.4606, 0.4126], ["O", 0.7168, 0.6386, 0.8761], ["O", 0.0798, 0.5806, 0.6307], ["Si", 0.1081, 0.7238, 0.6479], ["Hf", 0.6751, 0.3487, 0.2633], ["O", 0.2626, 0.7994, 0.6763], ["O", 0.8983, 0.2028, 0.2936], ["O", 0.1611, 0.798, 0.3898], ["Si", 0.0752, 0.838, 0.4264], ["O", 0.1848, 0.5773, 0.4457], ["H", 0.9278, 0.4885, 0.2339], ["H", 0.4433, 0.5338, 0.2186], ["H", 0.5015, 0.3376, 0.2006], ["H", 0.2901, 0.8431, 0.1881], ["H", 0.5364, 0.2939, 0.905], ["H", 0.2667, 0.0498, 0.8587], ["H", 0.8493, 0.9176, 0.9052], ["H", 0.664, 0.6792, 0.8667]]}, "definitions": "The barrier for holes is the channel's valence edge less the insulator's, and that for electrons is the insulator's conduction edge less the channel's. By our own rule, the glass's valence edge passes over one filled level for every 20 anions, which in oxides usually puts it 0.2 to 0.7 eV under the highest, and with nitrogen can put it further. Its conduction edge passes over up to as many empty levels that are spread over fewer than ten atoms.", "run_times": ["r²SCAN and HSE06 on the channel in our DFT code, 2 runs (3 to 12 atoms): 24 to 45 s each on 16 vCPUs (AMD EPYC, Intel Xeon).", "melt, quench and vibrations of the glass with PET-MAD, 6 runs (111 atoms): 2,100 to 2,562 s each on 4 vCPUs (AMD EPYC).", "r²SCAN relaxation of the glass in our DFT code, 6 runs (111 atoms): 136 to 384 s each on 16 vCPUs (AMD EPYC, Intel Xeon).", "levels of the glass in our DFT code, once with HSE06 and twice with dielectric-dependent PBE0, 6 runs (111 atoms): 381 to 595 s each on 16 vCPUs (AMD EPYC, Intel Xeon).", "melt and quench of the film with PET-MAD, 16 runs (141 atoms): 845 to 2,476 s each on 4 vCPUs (AMD EPYC, Intel Xeon).", "relaxation of the sheet on the film with PET-MAD and D3, 16 runs (177 atoms): 141 to 790 s each on 4 vCPUs (AMD EPYC, Intel Xeon).", "r²SCAN+rVV10 relaxation of the stack in our DFT code, 16 runs (177 atoms): 93 to 211 s each on 16 vCPUs (AMD EPYC)."]}